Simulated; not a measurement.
{"formula": "LaMn4Sb12", "space_group": "Im-3", "property": "Mössbauer parameters", "of": {"nucleus": "121Sb"}, "method": {"name": "r²SCAN", "program": "dft", "known_error": "In our tests its isomer shifts missed 16 measured ones by 0.5 mm/s on average, and its quadrupole couplings missed 83 measured ones of various elements, three of them Sb's, by 10% in the median."}, "notes": ["The parameters are for atoms at rest. Velocities are for the γ ray of 37.13 keV. The coupling is eQVzz, for the ground level's tabulated quadrupole moment Q of −543 mb (Stone, IAEA, INDC(NDS)-0833, 2021).", "The hyperfine field rests on the calculated magnetic order, leaves out its orbital and dipolar parts, and isn't given as a value. At Sb in Pd₂MnSb it was 15% too large (Phys. Rev. C 13, OSTI 7362589).", "The isomer shift is against InSb, from the density at the nucleus by a straight line that is fitted to the measured shifts of 16 sites. In our tests that line put InSb itself at +0.47 mm/s, and not at zero. How well it ranks similar crystals hasn't been tested.", "Spin–orbit coupling is left out, which can move the gradients at and beside Sb. In our tests it moved some heavy elements' by next to nothing, and Bi's in Bi₂Se₃ by over half.", "The gradients are those of the magnetic state, whose order, uneven filling of the orbitals or slight distortion can give a site a gradient or an asymmetry that the structure's symmetry forbids.", "A range runs over a site's atoms, which the magnetic state makes differ.", "The remaining notes are on the crystal's structure and ground state.", "r²SCAN can give a metal moments that are too large, or that the real one lacks, and can choose the wrong order."], "caution": "The crystal's structure or ground state is in some doubt; see the notes after the results.", "values": {"sites": {"Sb": {"isomer_shift_mm_per_s": {"from": -1.35, "to": -0.98}, "quadrupole_coupling_mm_per_s": {"from": 6.65, "to": 7.67}, "Vzz_1e21_V_per_m2": {"from": -17.5, "to": -15.2}, "asymmetry": {"from": 0.5, "to": 0.77}, "Vzz_axis": "along ⟨100⟩", "contact_hyperfine_field_T": null}}}, "structure": {"cell": {"a": 9.571}, "sites": [["La", "2a", 0, 0, 0], ["Mn", "8c", 0.25, 0.25, 0.25], ["Sb", "24g", 0, 0.1505, 0.3384]], "relaxed_in": "r²SCAN", "starting_structure": "a calculated one from the Alexandria database"}, "ground_state": {"method": "r²SCAN", "program": "dft", "energy_above_hull_meV_per_atom": 86, "magnetic_order": "antiferromagnetic"}, "notes_on_the_results": {"notes": ["At Sb the calculation gives a contact hyperfine field of size 0.0 to 34.8 T.", "By Löwdin's projections, Sb's valence shell holds 1.75 s and 3.43 p electrons, of which the p orbital along the axis of Vzz holds 1.29 electrons, and the two across it 1.07 each on average. These counts move charge from anions to cations, so they compare only between sites with like neighbours, and to about 0.03 electron. In our tests such counts followed large changes of a gradient, but not always those of about 10%. In a few test crystals an s electron was worth about −19 mm/s of shift, and a p electron +1.", "The remaining notes are on the crystal's structure and ground state.", "In its magnetic order, a distortion strains the crystal by up to 0.3% and shifts atoms by up to 0.02 Å, which is averaged out in the structure that is given."]}, "run_times": {"this_property": ["r²SCAN single point with electric field gradients, 2 runs (34 atoms, spin-polarised): 2.1 min (54 k-points) and 4.2 min (128 k-points) on 16 vCPUs (Intel Xeon).", "r²SCAN single point (34 atoms, 108 k-points, spin-polarised): 4.4 min on 16 vCPUs (Intel Xeon).", "Together these used 2.8 vCPU-hours."]}}